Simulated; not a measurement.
{"title": "the first reaction of F₂ near the Ge–Ge back bond of (*Ge)₂(*GeH)GeH, on Ge(100)-(2×1), with one H on each dimer atom", "sort": "an etchant's first reaction at a bond", "process": "chemical etching, by neutral molecules or atoms in a vacuum, with no ions, light or solvent", "equation": "the surface + F₂(g) → F (on a further Ge43) + F (on the site's own Ge49), with none of the surface's bonds parted, though Ge35–Ge43 is stretched to 3.0 Å", "notation": "A star marks an atom that is bound to the rest of the solid, a dot a dangling bond, and (g) one molecule or atom in the gas.", "surface": "Ge(100)-(2×1), with one H on each dimer atom.", "molecules": ["F₂, fluorine"], "method": {"slab": "The slab was cut from the bulk crystal, with 7 atomic layers and an H-capped back. The lowest 2 layers and their H are held. For this record DFT relaxed all but the 32 held atoms of the slab's 80 (Ge₅₆H₂₄), in a periodic cell of 11.31 by 11.31 Å at 90° (1.28 nm²) that is 25 Å high. The cell's sides and the held atoms' places were set beforehand, with our DFT code, another plane-wave PAW code.", "dft": "Plane-wave PAW DFT in VASP 6.6.1, with a cutoff of 500 eV, a 2×2 mesh of k-points shifted from Γ by 0.5 and 0.5 of a step, Gaussian smearing of 0.01 eV and a dipole correction. Each gas is one molecule in a box, at the same cutoff. The PAW datasets are VASP's F_GW_new, Ge_GW, Ge_d and H_GW, whose projectors are applied in real space on slabs. Of an element's two, the one with the d shell as valence is for its atoms in the bonds that the search named, those that leave, those bound to N, O or F before the step, and a gas's. Structures were converged on r²SCAN+rVV10's own forces, to 0.045 eV/Å unless a doubt says otherwise, by our optimiser, in which a learned potential only chooses the next point. Each energy is then a single point from a fresh start, with its total moment held at a whole number. Where a closed shell on a slab had orbitals that polarise easily, or a narrow gap, a start with opposed moments was tried too, and a triplet if that won, if the gap was narrow or, in r²SCAN+rVV10, if one atom had filled and empty levels close together. A molecule with a small gap was tried at other total moments. Other methods began from r²SCAN+rVV10's moments, and on a slab kept an open shell's total. The lowest state is given, and that search can miss a lower one. The values in HSE06-D3(BJ), rev-vdW-DF2 and RPBE are such single points on r²SCAN+rVV10's structures, and not those methods' own minima or saddles. RPBE has no dispersion term, so can put a state that dispersion binds, as it does a large adsorbed molecule, far too high. Short launches in RPBE start each run, seed its spins, and print the charges of r²SCAN+rVV10's orbitals, which they then hold still. Their energies and forces, of which VASP can warn, aren't used. HSE06's exact exchange is on VASP's coarser grid (PRECFOCK = Fast), which by an estimate puts about 1% of such cases off by 0.02 to 0.05 eV, or over 10% of a small value.", "search": "Paths were searched with the potential PET-MAD (PET-MAD-S 1.6, learned from r²SCAN without spin), with D3(BJ) added. From 5 choices of reacting atoms it relaxed 80 poses with the bonds half made, tried to climb from 16 of them to saddles, and drove the bonds from 10 other starts, and found 10 paths, repeats included. The choices were of these sorts: end on; side on. One of the lowest paths was then tried in DFT. A lower path, or another reaction altogether, may exist. Any barrier between the gas and the path's start wasn't searched for in DFT. Beside those counts, a second search from 40 new starts, with another learned potential, offered DFT no further path. Paths that begin after some other reaction were refused.", "zero_point_terms": "They are harmonic, from the vibrations of 9 atoms at and around the reacting bonds, with all the others held. DFT's are from central differences of 0.03 Å, which soften the turning of an X–H, so that a free H₂'s or HF's reads up to about 200i cm⁻¹. "}, "known_errors": ["Where 17 saddles from the same search were set against experiments, mostly for small molecules on silicon and metals, r²SCAN+rVV10's energy from the gas was off by 0.38 eV on average (70% of their mean size), and too low in 16. Against seven measured activation energies of eliminations from silanes, halodisilanes and germanes in the gas, r²SCAN+rVV10 with zero-point terms was off by 0.18 eV on average (8%), and missed our mark on the changes between like reactions (0.28 eV off, or about 100% of their mean size). On those molecules ωB97M-V (7%) and CCSD(T) (5%) met our marks. The highest step of one atom's removal didn't predict the measured activation energies of eight whole etches of Si and SiO₂, and missed our mark. Three of those, all by halogens or their atoms, had a stage for which no path to a stable product was found, and the other five were off by 0.8 eV on average (about 80%). These checks, and any counts of repeated searches, are from calculations in our DFT code, another code. The quickest 26 of 28 steps that were searched afresh in both codes had the same sort of outcome, though in one a search found only a part of the path. Their r²SCAN+rVV10 barriers and other energies differed by a mean 0.018 eV (under 2%), and by at most 0.05 eV but for two reaction energies (0.13 and 0.28 eV), whose searches probably found different products. The other 2 weren't compared.", "In a random 44 steps with a whole barrier, a harder search from another seed moved that by a mean 0.04 eV (3%), and lowered no highest saddle by over 0.05 eV, but in two it found only a barrier 0.3 or 0.5 eV (5 or 48%) higher. Of eight with a partial or stray path, it lowered one by 1.05 eV (75% of those barriers' mean). Of 11 with no barrier, it gave a saddle in one. ", "Energies are electronic ones, extrapolated to no smearing, with no zero-point, thermal or entropy terms and no spin–orbit coupling. They hold for this slab and coverage, and the slab's size wasn't varied for this case.", "Only this bond was searched, so the etchant may react more easily at another. "], "doubts": ["Some of these results are doubtful; see the notes after them."], "reacting_bonds": {"mechanism_searched": "A search for the cleavage of just this bond found no path from the whole etchant and surface. So this one asked only for one F–F bond's parting beside it, and the equation tells what followed.", "how_the_search_began": "end on", "bonds_to_break": ["F81–F82"], "pairs_that_the_search_drew_together": ["Ge42–F81"]}, "outcome": "No barrier was found along this path. DFT followed it downhill to the reacted state. It starts 0.64 eV below the reactants apart, with the gas's nearest atom 2.5 Å from one of the surface's.", "values": [{"quantity": "barrier from the path's start to its end", "definition": "No saddle was found, in r²SCAN+rVV10. The other methods didn't test that.", "eV": {"r²SCAN+rVV10": 0.0}}, {"quantity": "reaction energy", "definition": "The energy of the path's end less that of the reactants apart. It's negative where the step releases energy. The product is the minimum in which this path ends, and may not be the lowest.", "eV": {"r²SCAN+rVV10": -4.23, "HSE06-D3(BJ)": -3.68, "rev-vdW-DF2": -4.47, "RPBE": -3.96}, "agreement": "The slab's 3 methods with dispersion agree on the sign, and span 0.79 eV, or 19% of r²SCAN+rVV10's value. RPBE, without dispersion, has the same sign as r²SCAN+rVV10.", "zero_point_term_to_add_eV": {"r²SCAN+rVV10": 0.03}}], "notes": ["In HSE06-D3(BJ) the atoms' moments differ much from r²SCAN+rVV10's in the path's end.", "HSE06-D3(BJ)'s values, and any that build on them, are less sure for the path's end, where r²SCAN+rVV10's gap is under 0.3 eV, since exact exchange on so few k-points can open a false gap."], "states": {"about": "All of these are r²SCAN+rVV10's, unless a key names another method. An atom's number is its place in the cell, and a bonded neighbour is any atom within about 1.3 times the sum of the covalent radii, which at a saddle can be a mere contact. Energies count from the surface before the step, with any arriving gas far away. Stiff vibrations are the harmonic ones above 1300 cm⁻¹, of the atoms around the reacting bonds alone. A slab's gap and edges are those of the whole thin slab at its k-points, surface states and underside included, so they aren't the material's own. Those points omit Γ, so they can overstate even the slab's gap, and serve only to compare states. Where a molecule has no bound empty level, its LUMO is a state of its box. The dipole is the whole cell's, and is positive where its positive end is on top. Bader's charges are left out where their basins were doubtful, and on a slab with covalent bonds between like atoms, where their signs can mislead. Hirshfeld's are on another scale, and are usually several times smaller. ", "in_order": [{"state": "the surface before the step", "is": "a minimum", "stiff_vibrations_per_cm": [2052, 2076], "bonded_neighbours_Å": {"Ge42": "Ge37 2.44, Ge49 2.45, Ge50 2.45, Ge34 2.48"}, "hirshfeld_charges_e": {"Ge42": 0.0}, "gap_eV": {"r²SCAN+rVV10": 1.38, "HSE06-D3(BJ)": 1.75}, "band_edges_from_the_vacuum_eV": {"r²SCAN+rVV10": {"highest_filled": -4.93, "lowest_empty": -3.54}, "HSE06-D3(BJ)": {"highest_filled": -5.11, "lowest_empty": -3.36}}, "dipole_e_Å": -0.02}, {"state": "the arriving gas", "is": "a molecule of F₂", "lengths_Å": {"F81–F82": 1.4}, "bonded_neighbours_Å": {"F81": "F82 1.40", "F82": "F81 1.40"}, "hirshfeld_charges_e": {"F81": 0.0, "F82": 0.0}, "homo_lumo_gap_eV": {"r²SCAN+rVV10": 4.66, "HSE06-D3(BJ)": 7.13}}, {"state": "the path's start", "is": "no minimum, but the point from which DFT's free relaxation began, as the potential's search placed it", "energy_eV": -0.64, "lengths_Å": {"F81–F82": 1.97, "Ge42–F81": 3.54}}, {"state": "the path's end", "is": "a minimum", "energy_eV": -4.23, "lengths_Å": {"F81–F82": 4.02, "Ge42–F81": 3.01}, "stiff_vibrations_per_cm": [2078, 2131], "bonded_neighbours_Å": {"Ge42": "Ge37 2.46, Ge50 2.48, Ge49 2.50, Ge34 2.51", "F81": "Ge43 1.84", "F82": "Ge49 1.83"}, "hirshfeld_charges_e": {"Ge42": 0.03, "F81": -0.26, "F82": -0.25}, "gap_eV": {"r²SCAN+rVV10": 0.29, "HSE06-D3(BJ)": 0.32}, "dipole_e_Å": -0.44, "other_bonds_since_the_reactants": "Ge43–F81 and Ge49–F82 formed"}]}, "structures": {"about": "Positions in Å of the reacting groups and the atoms that hold them, with the vacuum along +z. The minima and saddles are r²SCAN+rVV10's. The slab is periodic in its plane, so two bonded atoms may be printed a cell apart.", "the path's start": "Ge34 5.66 8.48 12.80; Ge37 8.45 5.69 12.52; Ge42 7.13 7.01 14.12; Ge43 4.16 9.98 14.09; Ge49 6.16 5.18 15.43; Ge50 8.95 7.98 15.45; F81 5.77 8.39 17.07; F82 6.81 7.47 18.46", "the path's end": "Ge34 5.62 8.49 12.74; Ge37 8.47 5.65 12.50; Ge42 7.12 6.98 14.07; Ge43 4.42 9.72 14.58; Ge49 6.66 5.23 15.79; Ge50 9.01 7.99 15.32; F81 5.40 8.74 15.79; F82 7.99 5.87 16.88"}, "notes_on_the_results": {"doubts": ["The total spin changes between the reactants apart and the path's start. The crossing between the spin states wasn't calculated, and may lie higher or slow the step.", "The total spin changes between the path's start and the path's end. The crossing between the spin states wasn't calculated, and may lie higher or slow the step."]}, "run_times": ["search for the step's paths with the learned potential PET-MAD and D3(BJ), 2 runs (82 atoms): 262 to 4,772 s each on 16 vCPUs (AMD EPYC, Intel Xeon).", "starts for a second search with the learned potential PET-MAD and D3(BJ), 2 runs (82 atoms): 159 to 249 s each on 8 vCPUs (AMD EPYC, Intel Xeon).", "searches for saddles and their ends with a learned potential, and not DFT, 2 runs (82 atoms): 34 to 264 s each on one shared H100.", "search for the lowest product with the learned potential PET-MAD and D3(BJ) (82 atoms): 181 s on 16 vCPUs (AMD EPYC).", "r²SCAN+rVV10 relaxation in VASP, with the learned potential PET-MAD choosing the steps, 3 runs (80 to 82 atoms): 279 to 430 s each on 32 vCPUs (AMD EPYC, Intel Xeon).", "r²SCAN+rVV10 single point in VASP, after a rough start in RPBE, 7 runs (80 to 82 atoms): 227 to 10,558 s each on 32 vCPUs (AMD EPYC, Intel Xeon).", "r²SCAN+rVV10 relaxation of a molecule in VASP, with the learned potential PET-MAD choosing the steps (2 atoms): 123 s on 8 vCPUs (AMD EPYC).", "r²SCAN+rVV10 single point of a molecule in VASP, after a rough start in RPBE (2 atoms): 95 s on 8 vCPUs (AMD EPYC).", "rev-vdW-DF2 single point of a molecule in VASP, after a rough start in RPBE (2 atoms): 82 s on 8 vCPUs (AMD EPYC).", "RPBE single point of a molecule in VASP, after a rough start in RPBE (2 atoms): 48 s on 8 vCPUs (AMD EPYC).", "HSE06-D3(BJ) single point of a molecule in VASP, after a rough start in RPBE (2 atoms): 30 s on 8 vCPUs (AMD EPYC).", "rev-vdW-DF2 single point in VASP, after a rough start in RPBE, 3 runs (80 to 82 atoms): 187 to 1,557 s each on 16 vCPUs (AMD EPYC).", "RPBE single point in VASP, after a rough start in RPBE, 3 runs (80 to 82 atoms): 113 to 2,163 s each on 16 vCPUs (AMD EPYC, Intel Xeon).", "HSE06-D3(BJ) single point in VASP, after a rough start in RPBE, 3 runs (80 to 82 atoms): 812 to 2,936 s each on 32 vCPUs (AMD EPYC, Intel Xeon).", "r²SCAN+rVV10 force constants by finite differences in VASP, 4 runs (80 to 82 atoms): 4,689 to 8,520 s each on 32 vCPUs (AMD EPYC, Intel Xeon).", "r²SCAN+rVV10 force constants by finite differences in VASP (2 atoms): 323 s on 8 vCPUs (AMD EPYC).", "r²SCAN+rVV10 search for saddles and their ends in VASP, with the learned potential PET-MAD choosing the steps, 2 runs (82 atoms): 7,449 to 22,245 s each on 32 vCPUs (AMD EPYC, Intel Xeon).", "search for open lines to the bond with the learned potential PET-MAD and D3(BJ) (82 atoms): 297 s on 16 vCPUs (Intel Xeon).", "search for an intact product with the learned potential PET-MAD and D3(BJ) (82 atoms): 207 s on 16 vCPUs (Intel Xeon)."]}